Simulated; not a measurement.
{"material": "amorphous Hf₅₆La₂₃Al₂₁ oxide", "nominal_atomic_percent": {"Al": 7.55, "Hf": 20.14, "La": 8.27, "O": 64.03}, "how_its_cells_were_made": "The learned potential PET-MAD-S 1.6 cooled 6 melts of about 100 atoms (starting temperature 4300 to 4500 K) at 95 to 99 K/ps, with its pressure corrected to DFT's, to 45% of their starting temperature, and then to 300 K in a few ps. VASP, in r²SCAN+rVV10 without spin, then relaxed each glass's atoms and volume at 0 K. Springs kept the hot anions from pairing. So fast a quench leaves more disorder than a real glass has, and the composition may really crystallise or unmix.", "cell": "Number 1 of 6. One cell's values scatter about the glass's.", "atoms_in_the_cell": {"Al": 8, "Hf": 20, "La": 8, "O": 64}, "structure": {"method": "A learned potential's quench, last relaxed in r²SCAN+rVV10 by our DFT code.", "cubic_cell_side_angstrom": 10.852, "positions_angstrom": {"Al": [[9.52, 4.32, 7.11], [10.18, 5.43, 1.62], [8.14, 6.98, 7.08], [8.46, 4.53, 10.0], [3.04, 1.43, 5.12], [4.19, 8.41, 8.52], [7.71, 1.91, 0.88], [8.17, 9.2, 5.04]], "Hf": [[10.14, 0.01, 0.27], [0.26, 0.14, 5.54], [2.22, 7.86, 0.28], [2.59, 8.46, 5.92], [0.76, 3.67, 10.2], [5.61, 10.76, 4.26], [8.41, 2.8, 4.01], [5.15, 2.83, 2.81], [2.84, 4.76, 1.98], [6.71, 5.26, 1.38], [4.21, 7.97, 2.97], [2.78, 0.02, 2.36], [0.18, 8.87, 2.61], [3.05, 5.08, 5.33], [7.9, 8.22, 2.17], [6.36, 3.85, 7.49], [6.75, 7.49, 9.44], [3.41, 5.58, 8.79], [5.38, 0.12, 7.4], [1.26, 2.93, 7.05]], "La": [[4.1, 2.62, 10.44], [6.28, 5.77, 4.78], [0.43, 2.41, 2.68], [8.69, 0.49, 7.92], [10.62, 6.05, 4.64], [2.05, 0.04, 8.83], [10.79, 7.92, 8.59], [5.46, 10.37, 0.08]], "O": [[8.27, 3.91, 8.4], [1.72, 0.88, 4.04], [4.27, 4.45, 3.63], [8.53, 6.3, 1.89], [4.09, 6.9, 4.66], [6.6, 1.74, 4.0], [4.58, 0.95, 5.84], [10.76, 3.96, 5.87], [8.01, 4.0, 5.81], [2.38, 8.85, 2.23], [4.79, 6.97, 9.55], [2.68, 4.52, 10.46], [3.17, 0.46, 0.53], [9.4, 9.97, 6.04], [0.61, 8.93, 0.12], [10.8, 3.95, 8.4], [1.78, 5.0, 3.69], [7.34, 5.84, 10.36], [2.57, 3.09, 5.4], [7.68, 3.59, 0.39], [2.46, 4.67, 7.33], [6.59, 1.82, 7.66], [8.21, 0.68, 10.56], [4.97, 4.32, 1.2], [4.97, 4.17, 8.87], [3.42, 6.7, 1.55], [9.65, 6.14, 7.03], [6.78, 6.08, 7.64], [4.12, 1.19, 3.52], [9.72, 4.29, 3.12], [0.3, 6.91, 2.1], [10.53, 1.43, 7.17], [7.7, 7.55, 5.52], [8.4, 8.12, 8.4], [4.82, 9.84, 2.28], [6.05, 6.97, 2.55], [1.66, 6.69, 5.67], [9.38, 8.33, 3.74], [9.9, 1.51, 4.55], [5.84, 9.24, 8.67], [3.71, 9.69, 7.33], [3.49, 7.21, 7.42], [1.75, 6.72, 9.59], [3.04, 2.75, 1.91], [6.94, 8.47, 0.35], [4.5, 0.75, 9.09], [3.88, 9.44, 4.53], [9.3, 9.43, 1.46], [0.86, 4.38, 1.36], [1.98, 2.4, 9.0], [8.81, 1.84, 2.21], [1.98, 0.94, 6.53], [7.11, 9.51, 3.58], [6.92, 4.1, 3.04], [9.97, 5.06, 10.67], [1.13, 9.23, 7.16], [0.05, 1.96, 0.14], [5.95, 1.68, 1.18], [10.4, 10.37, 9.23], [0.96, 9.23, 4.51], [5.03, 4.48, 6.13], [3.34, 9.04, 9.98], [0.65, 10.85, 1.93], [6.74, 10.21, 5.98]]}}, "density": {"method": "The volume that VASP's r²SCAN+rVV10 gave after the learned potential's quench.", "known_error": "It was 4% from the measured density (root mean square) in 45 oxide glasses and dense films.", "g_per_cm3": 7.69}, "thermal_conductivity": {"method": "Calculated by the harmonic theory of Allen and Feldman, in r²SCAN+rVV10 without spin, by our plane-wave PAW DFT code. That relaxed the cell's atoms again at its volume, to 0.003 eV/Å, and found its force constants by perturbation theory, at 500 eV and Γ. They were interpolated to 4×4×4 wavevectors, with the long-ranged forces of the Born charges. A mode's diffusivity sums its couplings to the others by the heat flux, and we gave that sum's delta function a Gaussian's standard deviation of 1.1 meV, which is four spacings of the lower half of the modes. The modes have Bose–Einstein statistics, and the structure is frozen at every temperature. Anharmonicity, the long free paths of sound waves, any electrons' heat and a film's interfaces are left out.", "known_error": "It usually reads low, and it failed its check on films. For about 55 bulk oxide glasses at room temperature, it gave a median 0.8 of the measured value, and 0.65 to 1.1 for eight in ten. About a quarter of those were measured as diffusivities, which we multiplied by our own heat capacities. For 19 oxide and nitride films the median was 0.8 too, but that range was 0.5 to 1.6, and it predicted the changes between one laboratory's films no better than assuming none. In–Zn and In–Ga–Zn oxides read 0.45 to 0.75, and no oxide of Hf or Zr could be checked. Other temperatures are nearly unchecked, and the cold values can be much lower still, as Si₃N₄'s was at 100 K.", "at_300_k_w_per_m_k": 0.824, "along_x_y_and_z_at_300_k_w_per_m_k": [0.814, 0.83, 0.827], "by_temperature_w_per_m_k": {"100 K": 0.394, "150 K": 0.554, "200 K": 0.675, "250 K": 0.762, "300 K": 0.824, "400 K": 0.901, "500 K": 0.943, "600 K": 0.969}}, "dielectric_response": {"method": "Perturbation theory in r²SCAN+rVV10 by our DFT code, on a shifted 2×2×2 mesh, with the ions' part from the harmonic modes at Γ. One soft mode can dominate that part in a cell.", "known_error": "These weren't themselves checked against measurements. In 356 oxide cells both constants were a median 2% above those of a method in VASP, whose static constant erred by about 25% against measured oxides. That one was 1.6 to 1.8 times too high for five of nine films with much La or Zr, and only 0.4 to 0.6 of the four highest measured constants, those of Nb₂O₅, SrTa₂O₆, LaLuO₃ and a bismuth borate.", "electronic_dielectric_constant": 4.1, "static_dielectric_constant": 18.5, "mean_born_charges_e": {"Al": 2.88, "Hf": 4.92, "La": 4.13, "O": -2.41}}, "run_times": ["r²SCAN+rVV10 relaxation, perturbation theory with a field and Allen–Feldman sums in our DFT code (100 atoms): 776 s on 16 vCPUs (AMD EPYC)."]}